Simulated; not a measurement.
{"formula": "Ti5H6", "space_group": "Immm", "property": "plasma frequency and Fermi velocity", "method": {"name": "r²SCAN", "program": "The DFT code and BoltzTraP2 26.3.1", "known_error": "In our tests on 28 metals, its plasma frequencies missed the measured ones by 13% in the median and were mostly too high, most of all in the magnets Fe and FeSn, at 1.7 and 2.6 times the measured."}, "notes": ["BoltzTraP2 interpolated the bands from 12776 irreducible k-points. The sums over the Fermi surface are at 300 K, without spin–orbit coupling. The plasma frequency is Drude's, unscreened. All electrons are taken to have one mean free path λ, which isn't calculated. Correlations that make electrons heavier are left out.", "These are the figures of the magnetic order that is given, and can change much with that order."], "caution": "The crystal's structure or ground state is in some doubt; see the notes after the results.", "structure": {"cell": {"a": 2.967, "b": 4.498, "c": 15.102}, "sites": [["Ti", "2a", 0, 0, 0], ["Ti", "4i", 0, 0, 0.1954], ["Ti", "4i", 0, 0, 0.4015], ["H", "4h", 0, 0.2497, 0.5], ["H", "8l", 0, 0.2444, 0.3017]], "relaxed_in": "r²SCAN", "starting_structure": "a calculated one from the Alexandria database"}, "values": {"plasma_frequency_eV": 2.75, "rms_fermi_velocity_1e5_m_per_s": 2.53, "resistivity_times_mean_free_path_1e-16_ohm_m2": 17.8, "lowest_plasma_frequency_eV": 1.84, "highest_plasma_frequency_eV": 3.47, "resistivity_times_mean_free_path_along_best_axis_1e-16_ohm_m2": 11.6, "resistivity_times_mean_free_path_along_worst_axis_1e-16_ohm_m2": 35.8, "spin_polarisation_of_current_percent": 2}, "ground_state": {"method": "r²SCAN", "program": "dft", "energy_above_hull_meV_per_atom": 11, "magnetic_order": "ferromagnetic", "kind_of_order_is_decided_in_this_method": false}, "notes_on_the_results": {"notes": ["The plasma frequency is 3.47 eV along b, 2.69 along a and 1.84 along c, with a root mean square of 2.75.", "The resistivity times λ is 11.6 × 10⁻¹⁶ Ω m² along b, 18.2 along a and 35.8 along c, with a harmonic mean of 17.8.", "The mean plasma frequency is 1.97 eV for the majority spin and 1.92 eV for the minority spin, which add in squares. In these sums the two spins have 0.21 and 0.20 states per eV and atom, with root-mean-square velocities of 2.52 and 2.54 × 10⁵ m/s. With one relaxation time, the current's spin polarisation is 2%, in favour of the majority spin.", "The remaining notes are on the crystal's structure and ground state.", "The crystal's relaxation began in space group C2/m with 11 atoms in the primitive cell, and ended within 0.03 Å of the higher symmetry of space group Immm.", "The magnetic order is undecided, since the lowest states are too close to rank with confidence. DFT often gives a metal weak moments that the real one lacks, so this one's may not be real."]}, "run_times": {"this_property": ["r²SCAN single point with band energies, 21 runs (11 atoms, 972 k-points, spin-polarised): from 12 s (bands at 320 k-points) to 1.8 min (bands at 1,420 k-points) on 16 vCPUs, summing to 13 min.", "BoltzTraP2, band interpolation and Boltzmann transport, 3 runs (11 atoms): from 3 s (12 bands, 224 irreducible k-points) to 12 s (13 bands, 1,597 irreducible k-points) on 4 vCPUs (AMD EPYC), summing to 19 s.", "BoltzTraP2, band interpolation and Boltzmann transport, 2 runs (11 atoms, 13 bands): 53 s (4,577 irreducible k-points) and 9.3 min (12,776 irreducible k-points) on 32 vCPUs.", "Together these used 8.9 vCPU-hours."]}}